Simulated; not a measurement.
{"formula": "NbMn2", "space_group": "P6_3/mmc", "property": "dilute substitutional solute", "of": {"solute": "Si"}, "method": {"name": "r²SCAN supercell, relaxed in a fixed cell and corrected for its strain", "program": "dft", "known_error": "In pure non-magnetic metals, plain r²SCAN missed 22 measured heats of solution by 0.13 eV on average and up to 0.5, 32 changes of volume by 0.6 Å³ and up to 3.8, with transition metals' the worst, and 18 bindings with a vacancy by 0.07 eV and up to 0.2, and all three heats at saturation were 0.3 to 0.7 eV too high; no compound was checked; no magnet was checked in this functional."}, "notes": ["One atom of Si took the place of one of Mn or Nb in an antiferromagnetic supercell of 48 atoms that repeats every 9.5 Å, and the atoms were relaxed in the fixed cell. Each of four unlike sites was calculated.", "An element's sites are numbered in the order in which the structure lists them.", "The remaining notes are on the crystal's structure and ground state.", "A non-collinear magnetic order, of which none was calculated, may be lower.", "r²SCAN can give a metal moments that are too large, or that the real one lacks, and can choose the wrong order."], "caution": "The crystal's structure or ground state is in some doubt; see the notes after the results.", "values": {"replaces": "Mn", "site": ["Mn", "6h", 0.8282, 0.6564, 0.25], "heat_of_solution_from_its_element_eV": -1.79, "chemical_potential_of_the_replaced_atom_for_that_heat_from_its_element_eV": -0.08, "heat_of_solution_at_saturation_eV": -0.02, "change_of_volume_Å3_per_solute_atom": -2.8}, "structure": {"cell": {"a": 5.028, "c": 8.046}, "sites": [["Nb", "4f", "1/3", "2/3", 0.069], ["Mn", "2a", 0, 0, 0], ["Mn", "6h", 0.8282, 0.6564, 0.25]], "relaxed_in": "r²SCAN", "starting_structure": "a calculated one from the Materials Project"}, "ground_state": {"method": "r²SCAN", "program": "dft", "energy_above_hull_meV_per_atom": 0, "magnetic_order": "antiferromagnetic"}, "notes_on_the_results": {"notes": ["Its heat of solution on Mn2 is −1.79 eV, counted from Si (space group Fd-3m), so dissolving it gives off heat. That is for the growth of the host that favours the solute most, with a chemical potential, counted from the element at 0 K, of −0.08 eV for Mn, in equilibrium with elemental Nb. The heat would be −1.66 eV on Mn2, −1.41 eV on Mn1 and 0.08 eV on Nb, in the growth that favours each. So those differences needn't be site preferences. The Si prefers the site of Mn2 to that of Nb by 2.03 eV where the host is grown poorest in Mn, and the site of Mn2 to that of Nb by 1.79 eV where it is poorest in Nb. At saturation the heat on Mn2 is −0.02 eV, with chemical potentials, counted from the elements at 0 K, of −1.69 eV for Si and 0.00 eV for Mn, in equilibrium with elemental Mn and solid Nb₅Si₃ from the Materials Project. With little or no cost even then, it may dissolve far beyond the dilute limit, or form a compound that isn't listed.", "With the Si on Mn2, relaxing moves the nearest atoms: 6 Mn by under 0.01 Å on average; 2 Nb by under 0.01 Å. The Si ends 0.05 Å off the site, and as nearest neighbours has 6 Mn at 2.45 to 2.56 Å and 6 Nb at 2.83 to 2.91 Å. By the cell's stress and the host's bulk modulus, each atom of Si would shrink the crystal by 2.8 Å³, or 19% of a mean atom's volume. The Si itself has next to no moment. The cell has a net moment of 2.70 μB.", "On Mn2 the Si would change the volume by −3.9 Å³, and has 6 Mn at 2.44 to 2.56 Å and 6 Nb at 2.89 Å. On Mn1 it would change the volume by −5.3 Å³, and has 6 Mn at 2.50 Å and 6 Nb at 2.90 to 2.93 Å. On Nb it would change the volume by −6.5 Å³, and has 12 Mn at 2.80 to 3.01 Å and 4 Nb at 2.84 to 3.20 Å.", "No site between the atoms was calculated. Each cell was relaxed again after the Si had been pushed 0.3 Å off its place, so that no symmetry could hold it. That gained no more than 0.02 eV. A lower form may still have been missed. Zero-point motion and the entropy of vibrations are left out.", "The remaining notes are on the crystal's structure and ground state.", "In its magnetic order, a distortion strains the crystal by up to 1.3% and shifts atoms by up to 0.08 Å, which is averaged out in the structure that is given."]}, "run_times": {"this_property": ["Choice of a supercell: 2 s on 16 vCPUs (AMD EPYC).", "r²SCAN single point, 7 runs (spin-polarised): from 49 s (24 atoms, 432 k-points) to 7.0 min (48 atoms, 6×6×6 k-mesh) on 16 vCPUs (AMD EPYC), summing to 20 min.", "r²SCAN relaxation in a fixed cell, 12 runs (48 atoms, 3×3×3 k-mesh, spin-polarised): from 39 s (4 steps) to 3.1 min (6 steps) on 16 vCPUs (AMD EPYC), summing to 21 min.", "Together these used 11 vCPU-hours.", "Its runs, timed or not, include those on the perfect crystal, but not any shared ones behind its elements' energies and its competing phases."]}}